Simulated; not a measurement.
{"title": "Co-reactant's ligand exchange, on α-cristobalite SiO₂(101) with 4.9 single silanols per nm²: first Ru(EtCp)(dmpd) binds at O–H and loses dmpd as Hdmpd; and in this step N₂H₄ replaces the grafted group's EtCp with NHNH₂, releasing EtCpH", "sort": "co-reactant's ligand exchange", "process": "Steps of this sort occur in a co-reactant's half-cycle of atomic layer deposition. These molecules and this surface are one of many combinations that were calculated for comparison, and need not be a working process.", "equation": "O–Ru(EtCp)* + N₂H₄ → O–Ru(NHNH₂)* + EtCpH", "notation": "A star marks what is bound to the surface. The atoms before a grafted atom count the surface's hydrogens that its ligands have taken, and it may be bonded to more. EtCp is ethylcyclopentadienyl and dmpd is 2,4-dimethylpentadienyl.", "surface": "α-cristobalite SiO₂(101) with 4.9 single silanols per nm², carrying the product of O–H* + Ru(EtCp)(dmpd) → O–Ru(EtCp)* + Hdmpd. As first prepared, its Ru atom was bonded to one O and one OH of the face's own", "molecules": ["Ru(EtCp)(dmpd), (2,4-dimethylpentadienyl)(ethylcyclopentadienyl)ruthenium (DER)", "N₂H₄, hydrazine", "EtCpH, 1-ethylcyclopentadiene"], "series": [{"series": "on α-cristobalite SiO₂(101) with 4.9 single silanols per nm²: first Ru(EtCp)(dmpd) binds at O–H and loses dmpd as Hdmpd; and in this step HY replaces the grafted group's EtCp with Y, releasing EtCpH", "what_changes": "the molecule HY", "here": "N₂H₄"}], "method": {"slab": "The slab was cut from the bulk crystal, with two sheets of tetrahedra. Its lowest layers are held at the bulk's places, and their cut bonds are capped with H. Its top was annealed with the learned potential PET-MAD-S 1.6, and r²SCAN+rVV10 then chose among several forms. The cell has r²SCAN+rVV10's own lattice constants. For this record DFT relaxed all but the 40 held atoms of the slab's 128 (RuSi₃₂C₇H₂₄O₆₄), in a periodic cell of 12.86 by 12.86 Å at 99° (1.63 nm²) that is 27.5 Å high.", "dft": "Plane-wave PAW DFT in our DFT code, with a cutoff of 540 eV (around which the plane waves fade out), the Γ point alone, Gaussian smearing of 0.01 eV and a dipole correction. Each gas is one molecule in a box, at the same cutoff. Structures were converged on r²SCAN+rVV10's own forces, to 0.03 eV/Å unless a doubt says otherwise, by our optimiser, in which a learned potential only chooses the next point. Each energy is then a single point with a search for lower electronic states, magnetic ones included. The values in HSE06-D3(BJ), rev-vdW-DF2, RPBE and ωB97M-V are such single points on r²SCAN+rVV10's structures, and not those methods' own minima or saddles. RPBE has no dispersion term, so can put a state that dispersion binds, as it does a large adsorbed molecule, far too high.", "search": "Paths were searched with the potential PET-MAD (PET-MAD-S 1.6, learned from r²SCAN without spin), with D3(BJ) added. From 5 choices of reacting atoms it relaxed 262 poses with the bonds half made, tried to climb from 38 of them to saddles, and drove the bonds from 20 other starts, and found 44 paths, repeats included. The choices were of these sorts: at the grafted Ru, with the molecule's hydrogen going straight to the EtCp; at the grafted Ru, with the molecule's proton passed on by an OH bonded to one Si; at the grafted Ru, with the molecule's proton passed on by an OH bonded to one Ru and one Si. A second learned potential made 141 further searches for saddles and relaxed 200 poses of the adsorbed gas. 9 of the lowest paths were then tried in DFT. The record gives one that runs downhill from the gas if there is one, and otherwise the lowest, preferring those without side reactions. Each saddle has a negative curvature in DFT, and was followed down on both sides. A lower path, or another reaction altogether, may exist. Any barrier between the gas and the path's start wasn't searched for in DFT.", "zero_point_terms": "They are harmonic, from the vibrations of 18 atoms at and around the reacting bonds, with all the others held. Each is for r²SCAN+rVV10's own states, and needn't suit a method whose value is between others. None is given for a value whose free molecule isn't wholly among those atoms.", "warnings": "The optimiser's points go through the program's interface for dynamics, which can warn of a trajectory's energy whenever the search jumps to an unrelated structure. A real change of electronic state at a given structure shows against its single point, and is then listed as a doubt."}, "known_errors": ["This sort of step missed our check against measurements. Against 4 measured apparent activation energies, of silanes with silica's OH and of water with Al–CH₃, with zero-point terms added, r²SCAN+rVV10 was off by 0.27 eV on average (31% of their mean size), and too low in 2. On the same structures the error was 0.26 eV (30%) in HSE06-D3(BJ), 0.28 eV (33%) in rev-vdW-DF2, 0.48 eV (56%) in RPBE. Of 5 differences over 0.3 eV between those cases, r²SCAN+rVV10 had the right sign in 3, and was off by 0.45 eV (55%) on average. One reference was measured in supercritical CO₂, and one is our slope through two measured rates. No barrier of a metal precursor, or on a nitride, was checked. As a rough test of energies, one molecule's ligand exchanges in r²SCAN+rVV10 released this share of a whole cycle's measured heat, which includes the film's condensation: 72% for Al₂O₃.", "In 97 random steps of this kind, searched with one potential, a second search with twice the tries found a path more than 0.1 eV lower, or one with no barrier, in 16, where barriers averaged 0.9 eV. Three slower ones hadn't ended, and neither search can find a mechanism that wasn't among its routes.", "On our structures, mostly of non-metals, VASP's single points repeated 133 of r²SCAN+rVV10's barriers to 0.008 eV on average (1% of their mean size), and 159 reaction energies to 0.012 eV (1%). A finer k-mesh moved such values by under 0.01 eV on average (under 1%), and by 0.17 eV at most.", "Energies are electronic ones, extrapolated to no smearing, with no zero-point, thermal or entropy terms and no spin–orbit coupling. They hold for this slab and coverage, and the slab's size wasn't varied for this case."], "doubts": ["Some of these results are doubtful; see the notes after them."], "reacting_bonds": {"site_and_mechanism": "at the grafted Ru, with the molecule's proton passed on by an OH bonded to one Ru and one Si", "bonds_to_form": ["Ru112–N129", "H131–O104", "H108–C113"], "bonds_to_break": ["N129–H131", "O104–H108"], "bonds_free_to_break_or_stay": ["Ru112–C113", "Ru112–C114", "Ru112–C117", "Ru112–C118", "Ru112–C119"]}, "outcome": "Two saddles were found on the path. The path's largest rise is from the adsorbed complex to the products apart.", "values": [{"quantity": "barrier"}, {"quantity": "saddle's energy from the gas"}, {"quantity": "reverse barrier"}, {"quantity": "largest rise", "definition": "Each method's own largest rise from one state to a later one, between the reactants and the products, among the states that it calculated. In r²SCAN+rVV10 it's from the adsorbed complex to the products apart.", "eV": {"r²SCAN+rVV10": 3.76, "HSE06-D3(BJ)": 3.75, "rev-vdW-DF2": 3.86, "RPBE": 2.78, "ωB97M-V": 3.89}, "agreement": "The slab's 4 methods with dispersion span 0.14 eV, or 4% of r²SCAN+rVV10's value."}, {"quantity": "adsorption energy", "definition": "The energy of the adsorbed complex less that of the reactants apart. It's negative where the gas binds, before it reacts. Only places near the reacting sites were searched.", "eV": {"r²SCAN+rVV10": -1.5, "HSE06-D3(BJ)": -1.44, "rev-vdW-DF2": -1.47, "RPBE": -0.96, "ωB97M-V": -1.36}, "agreement": "The slab's 4 methods with dispersion agree on the sign, and span 0.14 eV, or 9% of r²SCAN+rVV10's value. RPBE, without dispersion, has the same sign as r²SCAN+rVV10."}, {"quantity": "reaction energy", "definition": "The energy of the products apart less that of the reactants apart. It's negative where the step releases energy. The surface after was relaxed from this path's end, and may not be in its lowest form.", "eV": {"r²SCAN+rVV10": 2.26, "HSE06-D3(BJ)": 2.31, "rev-vdW-DF2": 2.39, "RPBE": 1.82, "ωB97M-V": 2.53}, "agreement": "The slab's 4 methods with dispersion agree on the sign, and span 0.27 eV, or 12% of r²SCAN+rVV10's value. RPBE, without dispersion, has the same sign as r²SCAN+rVV10."}, {"quantity": "reaction energy to the lowest product found", "definition": "The same equation's energy, to the lowest product of a separate search over sites and conformers, which a learned potential proposed and DFT relaxed. No path to that product was calculated. This case's series take this value. Its route or site, before it relaxed: at the grafted Ru, with the molecule's hydrogen going straight to the EtCp. In it Ru112 is bonded to O98, N129, N130 and O104; N129 is bonded to H132, N130 and Ru112.", "eV": {"r²SCAN+rVV10": 1.94, "HSE06-D3(BJ)": 1.93, "rev-vdW-DF2": 2.14, "RPBE": 1.64, "ωB97M-V": 2.09}, "agreement": "The slab's 4 methods with dispersion agree on the sign, and span 0.21 eV, or 11% of r²SCAN+rVV10's value. RPBE, without dispersion, has the same sign as r²SCAN+rVV10."}, {"quantity": "reaction energy before anything leaves", "definition": "The energy of the path's end less that of the reactants apart.", "eV": {"r²SCAN+rVV10": -0.35, "HSE06-D3(BJ)": -0.06, "rev-vdW-DF2": -0.39, "RPBE": 0.06, "ωB97M-V": 0.27}, "agreement": "The slab's 4 methods with dispersion disagree on the sign, and span 0.66 eV, or 189% of r²SCAN+rVV10's value. RPBE, without dispersion, has the opposite sign to r²SCAN+rVV10."}, {"quantity": "desorption energy of what leaves", "definition": "The energy of the products apart less that of the path's end. It includes the surface's relaxation afterwards, and no barrier to it was searched for.", "eV": {"r²SCAN+rVV10": 2.61, "HSE06-D3(BJ)": 2.37, "rev-vdW-DF2": 2.78, "RPBE": 1.76, "ωB97M-V": 2.27}, "agreement": "The slab's 4 methods with dispersion agree on the sign, and span 0.51 eV, or 20% of r²SCAN+rVV10's value. RPBE, without dispersion, has the same sign as r²SCAN+rVV10."}], "notes": ["The search met a form of the surface 0.04 eV below the one that it began from, and energies count from the lower. A state that doesn't share that form may be too high by about as much.", "Where two minima follow each other on the path, the saddle between them wasn't located. They can differ in conformation or in bonding."], "states": {"about": "All of these are r²SCAN+rVV10's, unless a key names another method. An atom's number is its place in the cell, and a bonded neighbour is any atom within about 1.3 times the sum of the covalent radii, which at a saddle can be a mere contact. Energies count from the surface before the step, with any arriving gas far away. An imaginary wavenumber is from DFT's curvature along a direction that the optimiser's model gave, so its size is a lower limit. Stiff vibrations are the harmonic ones above 1300 cm⁻¹, of the atoms around the reacting bonds alone. Atoms' moments are Hirshfeld's. A slab's gap and edges are those of the whole thin slab at its k-points, surface states and underside included, so they aren't the material's own. Where a molecule has no bound empty level, its LUMO is a state of its box. The dipole is the whole cell's, and is positive where its positive end is on top.", "in_order": [{"state": "the surface before the step", "is": "a minimum", "lengths_Å": {"H108–C113": 3.8, "O104–H108": 0.96, "Ru112–C113": 2.07, "Ru112–C114": 2.09, "Ru112–C117": 2.08, "Ru112–C118": 2.12, "Ru112–C119": 2.12}, "bonded_neighbours_Å": {"O104": "H108 0.96, Si81 1.66, Ru112 2.30", "H108": "O104 0.96", "Ru112": "O98 2.07, O104 2.30, C113 2.07, C117 2.08, C114 2.09, C118 2.12, C119 2.12", "C113": "H120 1.08, C119 1.44, C114 1.44, Ru112 2.07", "C114": "C117 1.44, C113 1.44, C115 1.49, Ru112 2.09", "C117": "H126 1.08, C114 1.44, C118 1.44, Ru112 2.08", "C118": "H127 1.08, C119 1.42, C117 1.44, Ru112 2.12", "C119": "H128 1.08, C118 1.42, C113 1.44, Ru112 2.12"}, "bader_charges_e": {"O104": -1.42, "H108": 0.62, "Ru112": 0.85, "C113": -0.09, "C114": -0.07, "C117": -0.1, "C118": -0.1, "C119": -0.1}, "gap_eV": {"r²SCAN+rVV10": 2.29, "HSE06-D3(BJ)": 3.66}, "band_edges_from_the_vacuum_eV": {"r²SCAN+rVV10": {"highest_filled": -4.62, "lowest_empty": -2.33}, "HSE06-D3(BJ)": {"highest_filled": -5.43, "lowest_empty": -1.77}}, "dipole_e_Å": 0.3}, {"state": "the arriving gas", "is": "a molecule of N₂H₄", "lengths_Å": {"N129–H131": 1.02}, "stiff_vibrations_per_cm": [1328, 1676, 3446, 3549], "bonded_neighbours_Å": {"N129": "H132 1.01, H131 1.02, N130 1.43", "H131": "N129 1.02"}, "bader_charges_e": {"N129": -0.69, "H131": 0.33}, "homo_lumo_gap_eV": {"r²SCAN+rVV10": 5.77, "HSE06-D3(BJ)": 6.32}}, {"state": "the adsorbed complex", "is": "a minimum off the path, the lowest that was found with the gas whole, which may lie at another site", "energy_eV": -1.5, "lengths_Å": {"N129–H131": 1.02, "N129–Ru112": 2.19, "N130–H109": 1.73}, "bonded_neighbours_Å": {"H109": "O105 0.99", "Ru112": "O98 2.02, C114 2.10, C119 2.11, C118 2.11, C113 2.12, C117 2.14, N129 2.19", "N129": "H132 1.01, H131 1.02, N130 1.44, Ru112 2.19", "N130": "H134 1.02, H133 1.02, N129 1.44", "H131": "N129 1.02"}, "bader_charges_e": {"H109": 0.64, "Ru112": 0.81, "N129": -0.72, "N130": -0.74, "H131": 0.4, "sum over the atoms from the gas": 0.15}, "gap_eV": {"r²SCAN+rVV10": 2.39, "HSE06-D3(BJ)": 3.7}, "dipole_e_Å": 0.65, "other_bonds_since_the_reactants": "O104–Ru112 parted"}, {"state": "the path's start", "is": "a minimum", "energy_eV": -1.16, "lengths_Å": {"Ru112–N129": 2.19, "H131–O104": 2.69, "H108–C113": 3.76, "N129–H131": 1.02, "O104–H108": 0.97, "Ru112–C113": 2.13, "Ru112–C114": 2.12, "Ru112–C117": 2.1, "Ru112–C118": 2.12, "Ru112–C119": 2.13}, "other_bonds_since_the_reactants": "Ru112–N130 formed, and O104–Ru112 parted"}, {"state": "saddle 1", "is": "a saddle", "energy_eV": 0.18, "lengths_Å": {"Ru112–N129": 2.06, "H131–O104": 1.72, "H108–C113": 3.02, "N129–H131": 1.04, "O104–H108": 1.3, "Ru112–C113": 2.15, "Ru112–C114": 2.36, "Ru112–C117": 2.41, "Ru112–C118": 2.19, "Ru112–C119": 2.1}, "angles_deg": {"H131–N129–Ru112": 110, "C113–Ru112–N129": 139, "C114–Ru112–N129": 153, "C117–Ru112–N129": 120, "C118–Ru112–N129": 93, "C119–Ru112–N129": 102, "N129–H131–O104": 134, "H108–O104–H131": 74, "O104–H108–C113": 151, "Ru112–C113–H108": 36}, "imaginary_wavenumber_per_cm": 895, "bonded_neighbours_Å": {"O104": "Si81 1.60", "H108": "Ru112 1.80", "Ru112": "H108 1.80, N129 2.06, N130 2.12, O98 2.08, C119 2.10, C113 2.15, C118 2.19, C114 2.36, C117 2.41", "C113": "H120 1.08, C119 1.42, C114 1.45, Ru112 2.15", "C114": "C117 1.40, C113 1.45, C115 1.49, Ru112 2.36", "C117": "H126 1.08, C114 1.40, C118 1.43, Ru112 2.41", "C118": "H127 1.08, C117 1.43, C119 1.44, Ru112 2.19", "C119": "H128 1.08, C113 1.42, C118 1.44, Ru112 2.10", "N129": "H132 1.01, H131 1.04, N130 1.41, Ru112 2.06", "H131": "N129 1.04"}, "bader_charges_e": {"O104": -1.47, "H108": 0.29, "Ru112": 0.86, "C113": -0.13, "C114": -0.07, "C117": -0.07, "C118": -0.13, "C119": -0.11, "N129": -0.73, "H131": 0.52}, "gap_eV": {"r²SCAN+rVV10": 1.99, "HSE06-D3(BJ)": 3.15}, "dipole_e_Å": 1.17, "other_bonds_since_the_reactants": "Ru112–N130 formed, and O104–Ru112 parted"}, {"state": "intermediate 1", "is": "a minimum", "energy_eV": -0.84, "lengths_Å": {"Ru112–N129": 2.06, "H131–O104": 1.0, "H108–C113": 2.68, "N129–H131": 1.63, "O104–H108": 2.51, "Ru112–C113": 2.15, "Ru112–C114": 2.34, "Ru112–C117": 2.39, "Ru112–C118": 2.2, "Ru112–C119": 2.12}, "other_bonds_since_the_reactants": "H108–Ru112 and Ru112–N130 formed, and O104–Ru112 parted"}, {"state": "intermediate 2", "is": "a minimum", "energy_eV": -0.85, "lengths_Å": {"Ru112–N129": 2.07, "H131–O104": 1.01, "H108–C113": 2.43, "N129–H131": 1.6, "O104–H108": 3.03, "Ru112–C113": 2.15, "Ru112–C114": 2.27, "Ru112–C117": 2.27, "Ru112–C118": 2.19, "Ru112–C119": 2.13}, "bonded_neighbours_Å": {"O104": "H131 1.01, Si81 1.61", "H108": "Ru112 1.58", "Ru112": "H108 1.58, N130 2.07, N129 2.07, O98 2.08, C119 2.13, C113 2.15, C118 2.19, C117 2.27, C114 2.27", "C113": "H120 1.08, C114 1.44, C119 1.44, Ru112 2.15", "C114": "C117 1.41, C113 1.44, C115 1.49, Ru112 2.27", "C117": "H126 1.08, C114 1.41, C118 1.43, Ru112 2.27", "C118": "H127 1.08, C119 1.43, C117 1.43, Ru112 2.19", "C119": "H128 1.08, C118 1.43, C113 1.44, Ru112 2.13", "N129": "H132 1.02, N130 1.39, Ru112 2.07", "H131": "O104 1.01"}, "bader_charges_e": {"O104": -1.52, "H108": -0.08, "Ru112": 1.04, "C113": -0.12, "C114": -0.07, "C117": -0.11, "C118": -0.12, "C119": -0.09, "N129": -0.62, "H131": 0.65}, "gap_eV": {"r²SCAN+rVV10": 2.44, "HSE06-D3(BJ)": 3.78}, "dipole_e_Å": 1.23, "other_bonds_since_the_reactants": "H108–Ru112 and Ru112–N130 formed, and O104–Ru112 parted"}, {"state": "saddle 2", "is": "a saddle", "energy_eV": -0.32, "lengths_Å": {"Ru112–N129": 2.09, "H131–O104": 1.02, "H108–C113": 1.14, "N129–H131": 1.55, "O104–H108": 5.14, "Ru112–C113": 2.29, "Ru112–C114": 2.22, "Ru112–C117": 2.18, "Ru112–C118": 2.12, "Ru112–C119": 2.08}, "angles_deg": {"H131–N129–Ru112": 131, "C113–Ru112–N129": 130, "C114–Ru112–N129": 167, "C117–Ru112–N129": 140, "C118–Ru112–N129": 106, "C119–Ru112–N129": 101, "N129–H131–O104": 177, "H108–O104–H131": 40, "O104–H108–C113": 127, "Ru112–C113–H108": 71}, "imaginary_wavenumber_per_cm": 192, "bonded_neighbours_Å": {"O104": "H131 1.02, Si81 1.61", "H108": "C113 1.14", "Ru112": "N130 1.99, N129 2.09, O98 2.06, C119 2.08, C118 2.12, C117 2.18, C114 2.22, C113 2.29", "C113": "H120 1.10, H108 1.14, C119 1.50, C114 1.51, Ru112 2.29", "C114": "C117 1.40, C115 1.49, C113 1.51, Ru112 2.22", "C117": "H126 1.08, C114 1.40, C118 1.44, Ru112 2.18", "C118": "H127 1.08, C119 1.42, C117 1.44, Ru112 2.12", "C119": "H128 1.08, C118 1.42, C113 1.50, Ru112 2.08", "N129": "H132 1.02, N130 1.39, Ru112 2.09", "H131": "O104 1.02"}, "bader_charges_e": {"O104": -1.52, "H108": 0.02, "Ru112": 1.02, "C113": -0.05, "C114": -0.12, "C117": -0.09, "C118": -0.11, "C119": -0.12, "N129": -0.64, "H131": 0.64}, "gap_eV": {"r²SCAN+rVV10": 2.34, "HSE06-D3(BJ)": 3.52}, "dipole_e_Å": 1.26, "other_bonds_since_the_reactants": "Ru112–N130 formed, and O104–Ru112 parted"}, {"state": "the path's end", "is": "a minimum", "energy_eV": -0.35, "lengths_Å": {"Ru112–N129": 2.1, "H131–O104": 1.01, "H108–C113": 1.1, "N129–H131": 1.58, "O104–H108": 5.55, "Ru112–C113": 2.44, "Ru112–C114": 2.17, "Ru112–C117": 2.15, "Ru112–C118": 2.11, "Ru112–C119": 2.07}, "bonded_neighbours_Å": {"O104": "H131 1.01, Si81 1.61", "H108": "C113 1.10", "Ru112": "N130 2.00, N129 2.10, O98 2.05, C119 2.07, C118 2.11, C117 2.15, C114 2.17, C113 2.44", "C113": "H108 1.10, H120 1.10, C119 1.51, C114 1.53, Ru112 2.44", "C114": "C117 1.42, C115 1.49, C113 1.53, Ru112 2.17", "C117": "H126 1.08, C114 1.42, C118 1.43, Ru112 2.15", "C118": "H127 1.08, C119 1.42, C117 1.43, Ru112 2.11", "C119": "H128 1.08, C118 1.42, C113 1.51, Ru112 2.07", "N129": "H132 1.02, N130 1.38, Ru112 2.10", "H131": "O104 1.01"}, "bader_charges_e": {"O104": -1.52, "H108": 0.03, "Ru112": 1.03, "C113": -0.01, "C114": -0.13, "C117": -0.1, "C118": -0.12, "C119": -0.12, "N129": -0.63, "H131": 0.64}, "gap_eV": {"r²SCAN+rVV10": 1.87, "HSE06-D3(BJ)": 3.02}, "dipole_e_Å": 1.18, "other_bonds_since_the_reactants": "Ru112–N130 formed, and O104–Ru112 parted"}, {"state": "the surface after the step", "is": "a minimum", "lengths_Å": {"Ru112–N129": 2.02, "H131–O104": 0.98, "N129–H131": 1.93}, "stiff_vibrations_per_cm": [1408, 3446, 3513], "bonded_neighbours_Å": {"O104": "H131 0.98, Si81 1.63", "Ru112": "O98 1.94, N129 2.02, N130 2.05", "N129": "H132 1.02, N130 1.39, Ru112 2.02", "H131": "O104 0.98"}, "bader_charges_e": {"O104": -1.48, "Ru112": 0.87, "N129": -0.66, "H131": 0.64}, "moments_muB": {"cell": 2.0, "Ru112": 1.79}, "gap_eV": {"r²SCAN+rVV10": 1.54, "HSE06-D3(BJ)": 2.99}, "band_edges_from_the_vacuum_eV": {"r²SCAN+rVV10": {"highest_filled": -4.79, "lowest_empty": -3.25}, "HSE06-D3(BJ)": {"highest_filled": -5.71, "lowest_empty": -2.72}}, "dipole_e_Å": 0.49, "other_bonds_since_the_reactants": "Ru112–N130 formed, and O104–Ru112 parted"}, {"state": "the leaving gas", "is": "a molecule of C₇H₁₀", "lengths_Å": {"H108–C113": 1.1}, "bonded_neighbours_Å": {"H108": "C113 1.10", "C113": "H120 1.10, H108 1.10, C119 1.50, C114 1.50", "C114": "C117 1.35, C115 1.49, C113 1.50", "C117": "H126 1.08, C114 1.35, C118 1.46", "C118": "H127 1.08, C119 1.35, C117 1.46", "C119": "H128 1.08, C118 1.35, C113 1.50"}, "bader_charges_e": {"H108": 0.02, "C113": 0.01, "C114": -0.04, "C117": -0.05, "C118": -0.04, "C119": -0.05}, "homo_lumo_gap_eV": {"r²SCAN+rVV10": 3.97, "HSE06-D3(BJ)": 4.79}}]}, "structures": {"about": "Positions in Å of the reacting groups and the atoms that hold them, with the vacuum along +z. The slab is periodic in its plane, so two bonded atoms may be printed a cell apart. The minima and saddles are r²SCAN+rVV10's.", "the path's start": "Si81 5.03 12.22 12.74; O98 1.35 11.61 13.79; O104 4.89 11.46 14.18; H108 3.99 11.22 14.48; Ru112 1.65 10.92 15.81; C113 1.30 8.84 15.59; C114 0.21 9.45 16.29; C115 -1.22 9.43 15.87; C116 -1.93 10.78 15.98; C117 0.78 10.03 17.49; C118 2.19 9.77 17.51; C119 2.51 9.04 16.31; H120 1.21 8.32 14.65; H121 -1.28 9.08 14.84; H122 -1.77 8.68 16.47; H123 -1.43 11.50 15.34; H124 -1.90 11.16 17.01; H125 -2.97 10.69 15.68; H126 0.24 10.58 18.23; H127 2.88 10.06 18.29; H128 3.49 8.67 16.02; N129 2.88 12.74 15.78; N130 1.57 13.05 16.31; H131 2.96 13.20 14.88; H132 3.63 13.04 16.39; H133 1.63 13.25 17.30; H134 1.18 13.84 15.80", "saddle 2": "Si81 5.08 12.19 12.71; O98 1.23 11.31 13.98; O104 5.00 11.22 14.00; H108 0.84 9.01 16.04; Ru112 1.27 11.15 16.03; C113 0.28 9.33 16.99; C114 -0.73 10.39 16.61; C115 -1.95 10.11 15.80; C116 -2.80 11.35 15.56; C117 -0.44 11.57 17.32; C118 0.77 11.40 18.08; C119 1.26 10.09 17.82; H120 -0.12 8.37 17.34; H121 -1.67 9.66 14.85; H122 -2.55 9.35 16.31; H123 -2.21 12.09 15.01; H124 -3.12 11.80 16.51; H125 -3.68 11.11 14.98; H126 -1.04 12.47 17.30; H127 1.22 12.12 18.74; H128 2.15 9.65 18.27; N129 3.29 11.64 15.86; N130 2.44 12.75 15.77; H131 4.30 11.39 14.71; H132 3.70 11.64 16.79; H133 2.55 13.49 16.46; H134 2.35 13.11 14.82", "the path's end": "Si81 5.08 12.19 12.72; O98 1.27 11.29 13.97; O104 4.99 11.23 14.01; H108 0.67 8.62 16.30; Ru112 1.28 11.19 16.02; C113 0.27 9.25 17.11; C114 -0.65 10.37 16.59; C115 -1.89 10.09 15.82; C116 -2.73 11.34 15.58; C117 -0.37 11.54 17.34; C118 0.84 11.37 18.08; C119 1.35 10.08 17.77; H120 -0.26 8.57 17.79; H121 -1.65 9.61 14.87; H122 -2.49 9.35 16.37; H123 -2.14 12.06 15.01; H124 -3.04 11.80 16.52; H125 -3.62 11.10 15.01; H126 -0.97 12.44 17.33; H127 1.31 12.11 18.73; H128 2.26 9.66 18.18; N129 3.31 11.74 15.91; N130 2.43 12.80 15.77; H131 4.32 11.43 14.74; H132 3.68 11.76 16.85; H133 2.47 13.56 16.45; H134 2.34 13.15 14.82"}, "notes_on_the_results": {"doubts": ["Another proposed path, which might be lower, came to nothing in DFT. It reacted in another way first.", "The total spin changes between the path's end and the products apart. The crossing between the spin states wasn't calculated, and may lie higher or slow the step."]}, "run_times": ["search for the lowest product with the learned potential PET-MAD and D3(BJ), 2 runs (134 to 147 atoms): 500 to 934 s each on 16 vCPUs (AMD EPYC).", "first guesses at the step's saddles with the learned potential PET-MAD and D3(BJ), 3 runs (134 to 147 atoms): 524 to 844 s each on 16 vCPUs (AMD EPYC, Intel Xeon).", "relaxations with a learned potential, and not DFT, 3 runs (117 to 134 atoms): 44 to 49 s each on one shared H100.", "checks of the proposed structures with the learned potential PET-MAD and D3(BJ), 3 runs (134 to 147 atoms): 106 to 1,008 s each on 8 vCPUs (AMD EPYC).", "r²SCAN+rVV10 relaxation in our DFT code, with the learned potential PET-MAD choosing the steps, 27 runs (112 to 134 atoms): 32 to 2,146 s each on 16 vCPUs (AMD EPYC, Intel Xeon).", "r²SCAN+rVV10 single point in our DFT code, with a search for lower electronic states, 30 runs (112 to 134 atoms): 43 to 419 s each on 16 vCPUs (AMD EPYC, Intel Xeon).", "r²SCAN+rVV10 relaxation of a molecule in our DFT code, with the learned potential PET-MAD choosing the steps (35 atoms): 99 s on 16 vCPUs (Intel Xeon).", "r²SCAN+rVV10 single point of a molecule in our DFT code, with a search for lower electronic states (35 atoms): 72 s on 16 vCPUs (AMD EPYC).", "search for the step's paths with the learned potential PET-MAD and D3(BJ) (134 atoms): 19,364 s on 16 vCPUs (AMD EPYC).", "searches for saddles and their ends with a learned potential, and not DFT, 3 runs (134 atoms): 32 to 862 s each on one shared H100.", "turning groups about their bonds, with no energies: 3 s on 4 vCPUs (AMD EPYC).", "r²SCAN+rVV10 relaxation of a molecule in our DFT code, with the learned potential PET-MAD choosing the steps, 3 runs (6 to 17 atoms): 19 to 47 s each on 8 vCPUs (AMD EPYC, Intel Xeon).", "r²SCAN+rVV10 single point of a molecule in our DFT code, with a search for lower electronic states, 3 runs (6 to 17 atoms): 15 to 91 s each on 8 vCPUs (AMD EPYC, Intel Xeon).", "r²SCAN+rVV10 search for saddles and their ends in our DFT code, with the learned potential PET-MAD choosing the steps, 3 runs (134 atoms): 5,644 to 9,931 s each on 16 vCPUs (AMD EPYC, Intel Xeon).", "rev-vdW-DF2 single point in our DFT code, with a search for lower electronic states, 3 runs (117 to 134 atoms): 50 to 209 s each on 16 vCPUs (AMD EPYC, Intel Xeon).", "RPBE single point in our DFT code, with a search for lower electronic states, 3 runs (117 to 134 atoms): 26 to 64 s each on 16 vCPUs (AMD EPYC).", "HSE06-D3(BJ) single point in our DFT code, with a search for lower electronic states (117 atoms): 26 s on one H100.", "ωB97M-V single point in our DFT code, with a search for lower electronic states (117 atoms): 92 s on one H100.", "rev-vdW-DF2 single point of a molecule in our DFT code, with a search for lower electronic states, 2 runs (6 to 17 atoms): 17 to 46 s each on 8 vCPUs (AMD EPYC, Intel Xeon).", "RPBE single point of a molecule in our DFT code, with a search for lower electronic states, 2 runs (6 to 17 atoms): 12 to 19 s each on 8 vCPUs (AMD EPYC).", "HSE06-D3(BJ) single point of a molecule in our DFT code, with a search for lower electronic states, 2 runs (6 to 17 atoms): 21 to 61 s each on 8 vCPUs (AMD EPYC, Intel Xeon).", "ωB97M-V single point of a molecule in our DFT code, with a search for lower electronic states, 2 runs (6 to 17 atoms): 62 to 167 s each on 8 vCPUs (AMD EPYC, Intel Xeon).", "HSE06-D3(BJ) single point in our DFT code, with a search for lower electronic states, 2 runs (128 to 134 atoms): 15 to 16 s each on one H200.", "ωB97M-V single point in our DFT code, with a search for lower electronic states, 2 runs (128 to 134 atoms): 30 to 51 s each on one H200.", "rev-vdW-DF2 single points on 5 structures in our DFT code, with a search for lower electronic states (134 atoms): 404 s on 16 vCPUs (AMD EPYC).", "RPBE single points on 5 structures in our DFT code, with a search for lower electronic states (134 atoms): 277 s on 16 vCPUs (AMD EPYC).", "HSE06-D3(BJ) single points on 5 structures in our DFT code, with a search for lower electronic states (134 atoms): 70 s on one H200.", "ωB97M-V single points on 5 structures in our DFT code, with a search for lower electronic states (134 atoms): 217 s on one H200.", "r²SCAN+rVV10 force constants by finite differences in our DFT code, 7 runs (117 to 134 atoms): 612 to 1,066 s each on 16 vCPUs (AMD EPYC).", "r²SCAN+rVV10 force constants by finite differences in our DFT code, 2 runs (6 to 17 atoms): 80 to 393 s each on 8 vCPUs (Intel Xeon)."]}